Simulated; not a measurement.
{"formula": "RbPuO3Cl", "space_group": "P2_1/m", "property": "band gap", "method": {"name": "HSE06, without phonons or spin–orbit coupling", "program": "dft", "known_error": "We have no test on such magnets, and in our tests on four magnetic dioxides of actinides HSE06 missed the measured gap by 0.3 eV on average."}, "notes": ["Whether the gap is direct is judged in the zone of the magnetic cell, which is twice as large as the crystal's primitive cell and folds its bands.", "Spin–orbit coupling, which is left out, splits a partly filled f shell, and may change this gap markedly.", "The remaining notes are on the crystal's structure and ground state.", "A partly filled 5f shell has several states in r²SCAN, and a calculation can end in one that is up to 0.1 eV per atom above the lowest, with another gap and another ranking of the magnetic orders.", "r²SCAN puts the filled 5f levels of plutonium too high and the empty ones too low, so the real gap may be much wider than r²SCAN's, as it was by 1.5 to 2 eV in our tests of three dioxides.", "r²SCAN can choose the wrong magnetic order, or give one to a crystal that really has none."], "caution": "The crystal's structure or ground state is in some doubt; see the notes after the results.", "values": {"band_gap_eV": 2.81, "gap_type": "direct", "least_direct_gap_eV": 2.81, "band_gap_with_spin_orbit_eV": null}, "structure": {"cell": {"a": 7.27, "b": 4.14, "c": 8.612, "beta": 104.17}, "sites": [["Rb", "2e", 0.1456, 0.25, 0.2603], ["Pu", "2e", 0.382, 0.25, 0.8307], ["Cl", "2e", 0.77, 0.25, 0.4208], ["O", "2e", 0.1601, 0.25, 0.8864], ["O", "2e", 0.5545, 0.25, 0.0846], ["O", "2e", 0.5967, 0.25, 0.7675]], "relaxed_in": "r²SCAN", "starting_structure": "a guess, made by putting other elements into another crystal's structure, and relaxing or resizing it with learned potentials"}, "ground_state": {"method": "r²SCAN", "program": "dft", "energy_above_hull_meV_per_atom": 5, "band_gap_eV": 1.32, "band_gap_with_spin_orbit_eV": 1.17, "magnetic_order": "antiferromagnetic"}, "notes_on_the_results": {"notes": ["HSE06 with spin–orbit coupling isn't set up here for magnets. The change that the coupling makes in r²SCAN would leave a gap of 2.67 eV, but what it does to this partly filled shell there needn't hold in HSE06.", "The remaining notes are on the crystal's structure and ground state.", "The ground state's moments on plutonium are the spins alone, without the orbital moments that spin–orbit coupling brings. The real moments on plutonium, and their order, may be quite different, or they may vanish."]}, "run_times": {"this_property": ["HSE06 single point with band energies, 2 runs (24 atoms, 3×3×3 k-mesh, bands at 7 k-points, spin-polarised): 30 to 35 min each on 32 vCPUs (AMD EPYC).", "PBEsol+U single point, 2 runs (24 atoms, 8 k-points, spin-polarised): 27 to 58 s each on 4 vCPUs (Intel Xeon).", "PBEsol+U single point (24 atoms, 8 k-points, spin-polarised): 36 s on 16 vCPUs (Intel Xeon).", "PBEsol+U search for the lowest filling of the orbitals (24 atoms, 8 k-points, spin-polarised, light settings): 15 min on 4 vCPUs (Intel Xeon).", "Together these used 36 vCPU-hours."]}}